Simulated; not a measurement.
{"formula": "BaSiO3", "space_group": "P2_12_12_1", "property": "band gap under pressure", "method": {"name": "r²SCAN, from cells of slightly less and more volume with the shape and atoms relaxed, at 0 K", "program": "dft", "known_error": "In our tests of r²SCAN on nine mostly stiff crystals without moments, the gap's dE/d ln V was on average 1.0 eV from the measured one and its dE/dP 7 meV per GPa, though a soft crystal's error per GPa can be many times that."}, "notes": ["The remaining notes are on the crystal's structure and ground state.", "A real form can lie above another if it is made at high pressure or temperature. DFT can also misrank two forms, as r²SCAN puts rutile above anatase, and hcp Co above bcc.", "The gap in r²SCAN is typically 20 to 30% too narrow, by our tests."], "values": {"gap_slope_with_pressure_meV_per_GPa": 93.2, "gap_slope_with_log_volume_eV": -5.55, "least_direct_gap_slope_with_log_volume_eV": -5.71, "hydrostatic_bulk_modulus_GPa": 59.6}, "structure": {"cell": {"a": 4.589, "b": 5.617, "c": 12.473}, "sites": [["Ba", "4a", 0.2292, 0.1868, 0.1425], ["Si", "4a", 0.176, 0.8005, 0.9266], ["O", "4a", 0.177, 0.28, 0.5433], ["O", "4a", 0.2413, 0.0762, 0.9041], ["O", "4a", 0.2435, 0.6142, 0.8328]], "relaxed_in": "r²SCAN", "starting_structure": "a calculated one from the Materials Project"}, "ground_state": {"method": "r²SCAN", "program": "dft", "energy_above_hull_meV_per_atom": 15, "band_gap_eV": 5.36, "magnetic_order": "none"}, "notes_on_the_results": {"notes": ["With 2% less and more volume (steps of 0.02 in ln V), and the shape and atoms relaxed, the pressure changes by +1.24 and −1.14 GPa, which is a bulk modulus of 59.6 GPa. Each 1% of volume changes a by 0.23%, b by 0.26% and c by 0.51%.", "The r²SCAN gap changes by +111 meV when squeezed and by −111 meV when stretched, so dE/d ln V is −5.55 eV and dE/dP is 93.2 meV per GPa.", "The least direct gap changes by +114 meV when squeezed and by −115 meV when stretched, so its dE/d ln V is −5.71 eV and its dE/dP is 95.8 meV per GPa.", "The remaining notes are on the crystal's structure and ground state.", "The crystal lies 15 meV per atom above another structure of this formula, one from the Materials Project in space group C2/c."]}, "run_times": {"this_property": ["r²SCAN relaxation in a fixed cell, 6 runs (20 atoms, 120 k-points): from 26 s (3 steps) to 88 s (8 steps) on 16 vCPUs (AMD EPYC), summing to 5.1 min.", "r²SCAN single point with band energies, 3 runs (20 atoms, 32 k-points): from 12 s (bands at 41 k-points) to 14 s (bands at 35 k-points) on 16 vCPUs, summing to 38 s.", "Together these used 92 vCPU-minutes."]}}